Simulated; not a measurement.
{"property": "XPS core-level shifts at a defect", "host": "zinc-blende GaAs", "formula": "GaAs", "space_group": "F-43m", "defect": "Se on a site of As next to Zn on a site of Ga", "symbol": "Se_As–Zn_Ga(0)", "charge": 0, "series": ["Core-level shifts of Se in zinc-blende GaAs", "Core-level shifts of Zn in zinc-blende GaAs", "Core-level shifts of the host's atoms around a guest on a site of As next to Zn on a site of Ga in zinc-blende GaAs"], "method": "Every value is calculated by DFT, and not measured, in the plane-wave PAW program VASP 6.6.1. The cell has 216 sites, on a lattice from r²SCAN in our DFT code, with one mean-value k-point, a cutoff of 410 eV, a finer grid for the density than usual and the PAW files As_GW, Ga_GW, Se_GW and Zn. The start is the lowest state of this charge in an earlier search of many sites, shapes and spins, in r²SCAN and HSE06. Its relaxation is in the meta-GGA r²SCAN, as a closed shell. That state's bonds, charges and core levels are used to choose at most three atoms, within 5.5 Å of the defect. On that structure, r²SCAN, the screened hybrid HSE06 and the GGA PBEsol give each one's binding energy as the difference of two total energies (ΔSCF), without and with a whole core hole. Its electron leaves the cell, the valence electrons relax, and the atoms and the other core electrons are held. The hole has no spin, and there is no spin–orbit coupling. Such an energy holds a constant of the PAW file, so only its shift is given, from a reference in the same supercell. Our own code aligns each cell with the perfect one by its far atoms' core levels, and takes out the potential of a charged defect's images, as Kumagai and Oba's point charges (Phys. Rev. B 89, 195205) in the crystal's calculated static permittivity. Bader charges are from critic2, with the smooth valence density summed in the whole density's basins, so they can differ from all-electron ones. The warm-ups start from neutral atoms' density, which in a charged cell draws a harmless warning from VASP's mixer (BRMIX).", "definitions": "A positive shift is to a higher binding energy. It's that between two peaks of one sample, with one Fermi level, in the limit of few defects. A defect that moves the Fermi level also moves all the peaks together, which isn't counted. A charged defect's own potential is counted, with no screening by free carriers or by a nearby defect of the other sign. The initial-state part is from the Kohn–Sham core level in the ground state, and the screening part is the rest, which is negative where the electrons screen the hole better than at the reference. The final state is the one that an SCF with a closed shell reached, and there are no satellites, widths or intensities. Few atoms lie beside a dilute defect, so a shift doesn't show that its peak could be seen. A small v is a vacancy.", "lab_check": "This method missed its lab check, whose mark was a mean miss of 25%. On 36 shifts of a host's atom with one or two known bonds changed, r²SCAN's mean miss was 0.63 eV, or 56% of the measured shifts' mean size (59% in HSE06 and 52% in PBEsol). Of the 34 that were measured at 0.3 eV or more, it gave 33 the right sign and 1 almost no shift, but it gave the smaller shift of Si–H in silicon the wrong sign. All are lines of O, C, Si, Ge or As, so no metal's line was checked, and none was measured at a lone defect in a bulk crystal. They are of the same bond at a surface, at an interface or in a film, where its strain, screening and charge differ. Our shift was too large in 13 of the 14 where our defect was charged (mostly O–H), and too small in 15 of the 22 where it was neutral. On 6 shifts between two forms of a guest, mostly in heavily doped or implanted samples, r²SCAN's mean miss was 2.55 eV (89%), with every sign right. Most of that miss is from two shifts in SiO₂ between forms of opposite charge, which it made about 2.5 times too large.", "known_error": "In our tests in r²SCAN, a cell about twice as large moved 35 shifts at 16 charged defects by a mean 0.02 eV (1.5% of their mean size) and at most 0.08, and 12 shifts at 6 neutral ones by a mean 0.04 eV (6%) and at most 0.15, at a deep defect in silicon. A cutoff of 600 eV with harder PAW files for the light elements moved 20 shifts by a mean 0.01 eV (0.7%). Like atoms' core levels in the perfect cells differ by up to 0.04 eV, and mostly by under 0.01, so a shift of under 0.1 eV means little. Searching 61 defects again, with three times the random moves, found a lower state at 7 of their 183 stable charges (4%).", "notes": ["With one k-point, atoms that should be alike beside a deep defect in silicon can differ in their places and shifts, and the most shifted of them is the one given. This host's narrow gap probably gives it the same error.", "This PAW file for As freezes the shallow 3d shell that holds the hole, which can put its shifts off, above all beside O or F. "], "lines": [{"line": "Se 3d", "atom": "Se1", "which": "the defect's own Se", "neighbours_in_r²SCAN": "3 Ga at 2.52 to 2.53 Å and 1 Zn at 2.58 Å", "Bader_charge_in_r²SCAN_e": -0.75, "against": "the line of Se_As(+1) in the same crystal", "shift_eV": {"r²SCAN": -0.41, "HSE06": -0.41, "PBEsol": -0.37}, "agreement_between_methods": "The three methods agree on the sign. They span 0.04 eV, or 10% of their mean size.", "parts_in_r²SCAN_eV": {"initial_state": -0.45, "screening": 0.04}, "alignment_and_images_included_in_r²SCAN_eV": -0.19, "reference_sites_in_r²SCAN": [{"neighbours": "4 Ga at 2.56 Å", "Bader_charge_e": -0.73}]}, {"line": "Zn 2p", "atom": "Zn2", "which": "the defect's own Zn", "neighbours_in_r²SCAN": "3 As at 2.42 Å and 1 Se at 2.58 Å", "Bader_charge_in_r²SCAN_e": 0.6, "against": "the line of Zn_Ga(-1) in the same crystal", "shift_eV": {"r²SCAN": 0.5, "HSE06": 0.52, "PBEsol": 0.45}, "agreement_between_methods": "The three methods agree on the sign. They span 0.07 eV, or 14% of their mean size.", "parts_in_r²SCAN_eV": {"initial_state": 0.39, "screening": 0.11}, "alignment_and_images_included_in_r²SCAN_eV": 0.17, "reference_sites_in_r²SCAN": [{"neighbours": "4 As at 2.44 Å", "Bader_charge_e": 0.55}]}, {"line": "As 3d", "atom": "As4", "which": "the As whose bonds the defect changes most, or one of several such, which is on or near a site of its own, 2.4 Å from the nearest part of the defect", "neighbours_in_r²SCAN": "1 Zn at 2.42 Å and 3 Ga at 2.43 to 2.44 Å", "Bader_charge_in_r²SCAN_e": -0.68, "against": "the line of As in the perfect crystal", "shift_eV": {"r²SCAN": -0.27, "HSE06": -0.28, "PBEsol": -0.23}, "agreement_between_methods": "The three methods agree on the sign. They span 0.05 eV, or 19% of their mean size.", "parts_in_r²SCAN_eV": {"initial_state": -0.3, "screening": 0.03}, "alignment_and_images_included_in_r²SCAN_eV": -0.02, "reference_sites_in_r²SCAN": [{"neighbours": "4 Ga at 2.45 Å", "Bader_charge_e": -0.67}]}], "structure_in_r²SCAN": {"shape": "One Se lies on a 4-fold site of As, with 3 Ga at 2.52 to 2.53 Å and 1 Zn at 2.58 Å. One Zn lies on a 4-fold site of Ga, with 3 As at 2.42 Å and 1 Se at 2.58 Å. Those two atoms are 2.58 Å apart.", "largest_force_eV_per_Å": 0.03, "triplet_above_the_closed_shell_at_this_structure_and_k_point_eV": 1.54, "nearest_and_most_shifted_atoms": {"columns": "atom, x, y and z (Å from the defect's middle), Bader charge (e), and initial-state shift (eV; As 3d, Ga 2p, Se 3d and Zn 2p) from its own site in the perfect crystal, or for one of the defect's own atoms from its reference. The initial-state shifts of Ga are rough here, with the d shell frozen, which has moved them by up to 0.6 eV, or more than their size", "rows": ["Se1 0.744 -0.743 -0.744 -0.75 -0.45", "Zn2 -0.743 0.744 0.744 +0.60 +0.39", "As3 -2.103 -0.729 2.100 -0.68 -0.30", "As4 0.730 2.103 2.100 -0.68 -0.30", "As5 -2.102 2.102 -0.730 -0.68 -0.30", "Ga6 2.193 -2.193 0.730 +0.72 +0.36", "Ga7 2.193 0.732 -2.195 +0.72 +0.37", "Ga8 -0.731 -2.193 -2.195 +0.72 +0.37", "Ga9 -3.514 3.515 0.669 +0.67 -0.10", "Ga10 -3.515 0.668 3.515 +0.67 -0.10", "Ga11 -0.667 3.515 3.515 +0.67 -0.10", "As12 0.736 -3.568 -3.569 -0.66 +0.09", "As13 3.568 -0.736 -3.569 -0.66 +0.09", "As14 3.569 -3.568 -0.736 -0.67 +0.09", "Ga15 -0.723 -2.127 3.530 +0.67 -0.08", "Ga16 2.127 0.723 3.531 +0.67 -0.08"]}, "references": {"Se_As(+1)": "One Se lies on a 4-fold site of As, with 4 Ga at 2.56 Å.", "Zn_Ga(-1)": "One Zn lies on a 4-fold site of Ga, with 4 As at 2.44 Å."}, "primitive_cell_Å": ["2.8340 -2.8341 0.0000", "-2.8340 0.0000 -2.8340", "2.8340 2.8341 0.0000"], "supercell_matrix": [[3, 6, 3], [3, 0, 3], [3, 0, -3]], "nearest_image_Å": 17}, "run_times": ["r²SCAN relaxation in VASP, with core levels and a triplet's single point, 3 runs (216 atoms): 802 to 1,853 s each on 16 vCPUs (AMD EPYC, Intel Xeon).", "r²SCAN relaxation of the perfect cell in VASP, with core levels (216 atoms): 655 s on 16 vCPUs (AMD EPYC).", "r²SCAN single point in VASP, and its Bader charges in critic2, 4 runs (216 atoms): 850 to 976 s each on 16 vCPUs (AMD EPYC, Intel Xeon).", "r²SCAN single points without a core hole and with each, in VASP, from a semilocal warm-up, 4 runs (216 atoms): 895 to 2,107 s each on 16 vCPUs (AMD EPYC, Intel Xeon).", "HSE06 single point without a core hole, in VASP, from a semilocal warm-up, 4 runs (216 atoms): 1,531 to 2,607 s each on 16 vCPUs (AMD EPYC, Intel Xeon).", "HSE06 single point with a core hole, in VASP, from a semilocal warm-up, 6 runs (216 atoms): 1,707 to 3,167 s each on 16 vCPUs (AMD EPYC, Intel Xeon).", "PBEsol single points without a core hole and with each, in VASP, from a semilocal warm-up, 4 runs (216 atoms): 403 to 1,358 s each on 16 vCPUs (AMD EPYC).", "PBEsol single point without a core hole, in VASP, from a semilocal warm-up (216 atoms): 140 s on 16 vCPUs (Intel Xeon)."]}